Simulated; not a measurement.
{"formula": "YNi2IrB", "space_group": "P4/mmm", "property": "magnetic ground state among collinear orders", "method": {"name": "r²SCAN", "program": "dft", "known_error": "On metals of V to Ni other than oxides and halides in our tests, it told rightly whether a magnet has a net moment or is an antiferromagnet in 82 of 96, made strong magnets' net moments 14% too large on average, and gave moments to 13 of 22 that have no magnetic order. Its competing phases and elements may have used any of our builds. Put on one zero, their energies agreed within 0.13 meV per atom in nine of ten, but about one magnetic run in fifty ended in another state."}, "notes": ["The moments are spins alone, and a site's is that within a sphere whose radius is about 0.4 of its atom's shortest bond.", "The values with spin–orbit coupling rest on a further run, with no atom moved and the spins started along c. All the others leave it out.", "Plain r²SCAN's moments in the antiferromagnetic metals that we tested were about right where the measured ones are large, but 1 to 2 μB too high where those are about 2 μB or less. Plain r²SCAN also gives moments, small or large, to many metals that have no magnetic order."], "caution": "Some of these results are doubtful; see the notes after them.", "structure": {"cell": {"a": 4.06, "c": 4.114}, "sites": [["Y", "1a", 0, 0, 0], ["Ni", "2e", 0, 0.5, 0.5], ["Ir", "1c", 0.5, 0.5, 0], ["B", "1d", 0.5, 0.5, 0.5]], "relaxed_in": "r²SCAN", "starting_structure": "a calculated one from the Alexandria database"}, "values": {"magnetic_order": "antiferromagnetic", "kind_of_order_is_decided_in_this_method": true, "net_moment_μB_per_formula_unit": 0.0, "site_moments_μB": {"Ni": [0.36, -0.36]}, "with_spin_orbit": {"sizes_of_spin_moments_μB": {"Ni": 0.36}}, "without_it_on_the_same_k_points": {"sizes_of_spin_moments_μB": {"Ni": 0.37}}, "list_of_orders": [{"order": "the ground state's order (spins opposed in all of the Ni–Ni pairs at 2.87 Å)", "energy_meV_per_magnetic_atom": -6.0}, {"order": "no moments", "energy_meV_per_magnetic_atom": 0}]}, "ground_state": {"method": "r²SCAN", "program": "dft", "energy_above_hull_meV_per_atom": 95}, "notes_on_the_results": {"notes": ["By their coarse meshes of k-points, the list's energies can be several meV off.", "Spins are opposed in all of the Ni–Ni pairs at 2.87 Å and in none at 4.06 Å. The spins form alternating (100) layers, 2.0 Å apart. Only some starts reach its moments, and DFT often gives such a metal moments that the real one lacks, so this one's may not be real.", "This is the lowest state found from nine collinear starts. The list's distances and energies, per Ni, are from rougher runs with fewer k-points, on the structure relaxed from parallel spins. With the two compared states relaxed and with the full k-points, this state lies 11.5 meV per Ni below the state without moments."]}}